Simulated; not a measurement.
{"material": "Pm-3m Sr₃SnO(100) on R-3 Mo₃Te₄(10-11)", "family": "joints between two conductors", "design": {"substrate": "Mo3Te4", "film": "Sr3SnO", "fit": 1}, "method": "One abrupt interface between two stoichiometric slabs in vacuum, at 0 K, with the film strained to the substrate. Indices are on the axes of each space group's standard setting. Each crystal was relaxed beforehand in r²SCAN+rVV10 in VASP. The learned potential PET-MAD ranked its faces and endings, and with D3 chose the arrangement, and but for magnetic metals and some other magnets set the film's thinning and inner displacements and each slab's far face, which DFT holds as they are. r²SCAN+rVV10 in our DFT code (PAW, 480 eV, dipole correction) relaxed up to 6 Å on each side of the interface, and the same atoms of each slab alone, for up to three pairs of endings. The values are those of the pair with the highest work of separation less the cost of its two cuts, which is the potential's less what the bare slabs gain in DFT.", "check_against_measurements": {"summary": "The works were compared with published values for 30 pairs. The 6 pairs of solid elements, whose values rest on estimated surface energies, were 0.27 J/m² off (root mean square), but the 24 of a metal on a carbide, nitride or boride, mostly measured as liquid drops and then raised by 28% (the median by which the solid metals' calculated surface energies exceed their liquids' measured surface tensions), were 1.3 J/m² too high on average, and their differences hardly beat predicting none (1.15 against 1.26 J/m²). The work functions of 41 faces, nearly all of elements, were 0.31 eV off, and 0.11 eV too low on average. Works between other compounds, and the distance, are unchecked. About a fifth of the library was added after this comparison: most of its magnets, ordered alloys and semimetals, every crystal of over 24 atoms, and those with Pr, Nd or a noble gas.", "properties": {"work of separation": {"bar": "missed, with an error in a change of 1.18 J/m², against a bar of 0.45 and 1.44 for predicting no change", "least_change_taken_as_resolved": "1.45 J/m²"}, "contact potential": {"bar": "missed, with an error in a change of 0.41 eV, against a bar of 0.30 and 0.82 for predicting no change", "least_change_taken_as_resolved": "0.45 eV"}}}, "warnings": ["Nothing tests whether the two crystals would react, or whether this interface could be grown. Other faces, endings or oxygen contents can give very different values."], "caution": "Some of these results are doubtful; see the notes after them.", "substrate": {"formula": "Mo3Te4", "space_group": "R-3", "lattice_lengths_A": [10.278, 10.278, 11.773], "face": "(10-11)", "cells_in_the_ending": 1, "outer_planes_before_relaxing": "Te, MoTe at 0.8 Å, Te at 1.0 Å, MoTe at 2.0 Å", "bare_work_function_eV": 5.08}, "film": {"formula": "Sr3SnO", "space_group": "Pm-3m", "lattice_lengths_A": [5.131, 5.131, 5.131], "face": "(100)", "cells_in_the_ending": 1, "outer_planes_before_relaxing": "Sr₂O, SrSn at 2.6 Å", "note": "The lattice lengths are the unstrained crystal's, and the bare levels the strained film's.", "bare_work_function_eV": 2.99}, "fit": "2 cells of Sr₃SnO(100) on 1 of Mo₃Te₄(10-11), with [01-1] along [1-10-1], in 50.6 Å² and 58 atoms; the film is strained by +0.1% and −4.1% in the plane and +1.4% along its normal", "values": {"work_of_separation_J_per_m2": 1.75, "shortest_distance_across_A": 3.11, "contact_potential_eV": -2.09}, "standard_errors": {}, "definitions": {"work_of_separation_J_per_m2": "The energy to part the interface into two relaxed slabs, with the film still strained.", "shortest_distance_across_A": "The shortest distance between an atom of the substrate and one of the film.", "contact_potential_eV": "The film's work function less the substrate's, on the bare faces that join."}, "search": ["the learned potential PET-MAD, with D3's dispersion, relaxed 32 placings of 2 pairs of endings, and has a work of separation of 1.67 J/m² for this one", "Mo₃Te₄ ends, before relaxing and in one cell of its face, in Te, MoTe at 0.8 Å, Te at 1.0 Å, MoTe at 2.0 Å", "Sr₃SnO ends, before relaxing and in one cell of its face, in Sr₂O, SrSn at 2.6 Å"], "other_endings": ["in the same DFT with Sr₃SnO ending in SrSn, Sr₂O at 2.6 Å, which ranks 0.49 J/m² behind: contact potential −1.62 eV and work of separation 1.26 J/m² (its joined cell's furthest atom, of Sn, moved 0.36 Å)"], "bonding": "shortest distance across 3.11 Å (Sr–Te, the film's atom first); contacts within 1.17 times their covalent radii and 0.7 Å of both atoms' shortest: Sr–Te 15.8 per nm² at 3.11–3.58 Å, Sr–Mo 2.0 per nm² at 3.55 Å", "structure": {"cell_A": [[7.114, 0.0, 0.0], [-0.31, 7.107, 0.0], [0.0, 0.0, 43.2]], "symbols": "Te Te Mo Te Te Mo Mo Mo Mo Te Te Mo Te Te Te Te Mo Te Te Mo Mo Mo Mo Te Te Mo Te Te Sr Sn Sr Sr O Sr Sn Sr Sr O Sr Sn Sr Sr O Sr Sn Sr Sr O Sr Sn Sr Sr O Sr Sn Sr Sr O", "substrate_atoms": 28, "positions_from_the_learned_potential_A": [[1.17, 3.73, 7.59], [4.83, 5.02, 8.26], [3.48, 2.69, 8.59], [2.12, 0.28, 8.56], [5.71, 1.33, 9.42], [2.5, 4.84, 9.74], [1.14, 2.5, 10.03], [4.73, 3.69, 10.65], [3.35, 1.3, 10.9], [0.18, 4.85, 11.2], [3.73, 5.87, 12.04], [2.41, 3.47, 12.15], [1.06, 1.1, 12.37], [4.81, 2.34, 13.03], [1.37, 4.12, 14.71], [5.13, 5.4, 15.32], [3.82, 3.0, 15.58], [2.51, 0.61, 15.71], [6.07, 1.68, 16.51], [2.83, 5.17, 16.82], [1.53, 2.79, 17.08], [5.07, 4.04, 17.67], [3.78, 1.69, 17.98], [0.53, 5.19, 18.33], [4.15, 6.26, 19.13], [2.78, 3.83, 19.1], [1.48, 1.38, 19.48], [5.24, 2.91, 20.16], [5.2, 6.85, 35.61], [5.35, 3.29, 35.23], [0.09, 1.51, 32.79], [3.65, 1.52, 32.75], [5.2, 6.85, 32.75], [5.2, 6.85, 30.12], [5.35, 3.29, 30.12], [0.09, 1.52, 27.52], [3.65, 1.52, 27.52], [5.2, 6.85, 27.52], [5.25, 6.78, 24.9], [5.34, 3.27, 24.9], [0.01, 1.61, 22.41], [3.53, 1.36, 22.26], [5.27, 6.82, 22.5], [1.79, 3.29, 35.61], [1.64, 6.84, 35.23], [3.49, 5.07, 32.79], [-0.06, 5.07, 32.75], [1.79, 3.29, 32.75], [1.79, 3.29, 30.12], [1.64, 6.85, 30.12], [3.49, 5.07, 27.52], [-0.06, 5.07, 27.52], [1.79, 3.29, 27.52], [1.75, 3.38, 24.88], [1.64, 6.85, 24.82], [3.65, 4.96, 22.34], [0.05, 5.18, 21.84], [1.76, 3.42, 22.47]], "relaxed_positions_A": [[1.17, 3.73, 7.59], [4.83, 5.02, 8.26], [3.48, 2.69, 8.59], [2.12, 0.28, 8.56], [5.71, 1.33, 9.42], [2.5, 4.84, 9.74], [1.14, 2.5, 10.03], [4.73, 3.69, 10.65], [3.35, 1.3, 10.9], [0.18, 4.85, 11.2], [3.73, 5.87, 12.04], [2.41, 3.47, 12.15], [1.06, 1.1, 12.37], [4.81, 2.34, 13.03], [1.37, 4.12, 14.71], [5.15, 5.32, 15.32], [3.77, 2.98, 15.59], [2.5, 0.58, 15.72], [6.05, 1.67, 16.49], [2.83, 5.14, 16.85], [1.5, 2.78, 17.11], [5.06, 4.01, 17.7], [3.75, 1.68, 17.99], [0.51, 5.14, 18.32], [4.12, 6.23, 19.12], [2.75, 3.83, 19.15], [1.46, 1.4, 19.55], [5.19, 2.9, 20.19], [5.16, 6.93, 35.67], [5.31, 3.37, 35.28], [0.05, 1.59, 32.85], [3.61, 1.6, 32.81], [5.16, 6.93, 32.8], [5.16, 6.93, 30.17], [5.31, 3.37, 30.17], [0.05, 1.6, 27.57], [3.61, 1.6, 27.57], [5.16, 6.93, 27.57], [5.22, 6.86, 24.96], [5.29, 3.35, 24.98], [-0.03, 1.7, 22.47], [3.49, 1.43, 22.34], [5.22, 6.89, 22.59], [1.75, 3.37, 35.67], [1.6, 6.92, 35.28], [3.45, 5.15, 32.85], [-0.1, 5.15, 32.81], [1.75, 3.37, 32.8], [1.75, 3.37, 30.17], [1.6, 6.93, 30.17], [3.45, 5.15, 27.57], [-0.1, 5.15, 27.57], [1.75, 3.37, 27.57], [1.71, 3.46, 24.94], [1.6, 6.94, 24.92], [3.63, 5.02, 22.37], [0.01, 5.26, 21.86], [1.71, 3.52, 22.57]], "largest_force_eV_per_A": 0.077}, "notes_on_the_results": {"warnings": ["Sr₃SnO has few states at its Fermi level, which its faces, strain or doping can therefore move, and it's calculated without spin–orbit coupling."]}, "run_times": ["structure search with the learned potential PET-MAD and D3 (58 atoms): 115 s on 16 vCPUs (AMD EPYC).", "r²SCAN+rVV10 relaxation of a slab in our DFT code, 2 runs (28 to 58 atoms): 58 to 85 s each on 16 vCPUs (AMD EPYC, Intel Xeon).", "r²SCAN+rVV10 single point of a slab in our DFT code, 2 runs (28 to 58 atoms): 75 to 223 s each on 16 vCPUs (AMD EPYC).", "r²SCAN+rVV10 relaxation of a slab in our DFT code, 3 runs (30 to 58 atoms): 46 to 376 s each on 16 vCPUs (AMD EPYC, Intel Xeon).", "r²SCAN+rVV10 single point of a slab in our DFT code, 3 runs (30 to 58 atoms): 151 to 1,582 s each on 16 vCPUs (AMD EPYC, Intel Xeon)."]}